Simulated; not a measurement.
{"formula": "HfP2O7", "space_group": "Pa-3", "property": "Bader charges", "method": {"name": "r²SCAN, with Bader's analysis of the density", "program": "our DFT code", "known_error": "In our tests on over 100 crystals, our DFT code's and VASP's mean charges of an element differed by 0.01 e in the median, and by about 0.3 e at most, in perchlorates, where our DFT code's match a calculation with all the electrons."}, "notes": ["Sites are numbered by element in the order of the structure's list, and are given only where an element's atoms differ by 0.05 e or more.", "A Bader charge is not an oxidation state: in a salt it's usually smaller, and in an alloy it also counts how the atoms share the space.", "Our own script averages the atoms' charges, and gives any maximum of the density on a bond between two like atoms of a non-metal or metalloid to those atoms.", "The values leave out spin–orbit coupling.", "The remaining notes are on the crystal's structure and ground state.", "The gap in r²SCAN is typically 20 to 30% too narrow, by our tests."], "caution": "The crystal's structure or ground state is in some doubt; see the notes after the results.", "structure": {"cell": {"a": 8.427}, "sites": [["Hf", "4a", 0, 0, 0], ["P", "8c", 0.3922, 0.3922, 0.3922], ["O", "4b", 0.5, 0.5, 0.5], ["O", "24d", 0.0572, 0.7228, 0.4205]], "relaxed_in": "r²SCAN", "starting_structure": "a calculated one from the Materials Cloud three-dimensional crystals database, as copied in the data set Massive Atomic Diversity"}, "values": {"mean_charges_e": {"Hf": 2.89, "P": 3.95, "O": -1.54}, "charges_of_unlike_sites_e": {"O1": -1.63, "O2": -1.53}, "mean_basin_volumes_Å3": {"Hf": 9.8, "P": 2.7, "O": 17.6}}, "ground_state": {"method": "r²SCAN", "program": "our DFT code", "energy_above_hull_meV_per_atom": 18, "magnetic_order": "none"}, "notes_on_the_results": {"notes": ["The basins leave out 7% of the cell, where the density is under 0.001 electrons per bohr³.", "The remaining notes are on the crystal's structure and ground state.", "The crystal lies 18 meV per atom above another structure of this formula, one from the Materials Project in space group P2_1/c."]}, "run_times": {"this_property": ["Our DFT code, r²SCAN single point with Bader charges (40 atoms, 5×5×5 k-mesh): 23 s on 16 vCPUs (AMD EPYC)."]}}